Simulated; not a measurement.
{"formula": "WC", "space_group": "P-6m2", "property": "dilute substitutional solute", "of": {"solute": "Sr", "on_the_site_of": "W"}, "method": {"name": "r²SCAN supercell, relaxed in a fixed cell and corrected for its strain", "program": "dft", "known_error": "In pure non-magnetic metals, plain r²SCAN missed 22 measured heats of solution by 0.13 eV on average and up to 0.5, 32 changes of volume by 0.6 Å³ and up to 3.8, with transition metals' the worst, and 18 bindings with a vacancy by 0.07 eV and up to 0.2, and all three heats at saturation were 0.3 to 0.7 eV too high; no compound was checked."}, "notes": ["One atom of Sr took the place of one of W in a supercell of 64 atoms that repeats every 9.6 Å, and the atoms were relaxed in the fixed cell.", "No site between the atoms was calculated. Each relaxation kept its starting symmetry, so a lower form with less would have been missed. Zero-point motion and the entropy of vibrations are left out.", "The values leave out spin–orbit coupling."], "caution": "Some of these results are doubtful; see the notes after them.", "values": {"replaces": "W", "heat_of_solution_from_its_element_eV": 8.44, "chemical_potential_of_the_replaced_atom_for_that_heat_from_its_element_eV": -0.35, "heat_of_solution_at_saturation_eV": 8.73, "change_of_volume_Å3_per_solute_atom": 10.4}, "structure": {"cell": {"a": 2.912, "c": 2.836}, "sites": [["W", "1a", 0, 0, 0], ["C", "1d", "1/3", "2/3", 0.5]], "relaxed_in": "r²SCAN", "starting_structure": "a measured one from the Crystallography Open Database"}, "ground_state": {"method": "r²SCAN", "program": "dft", "energy_above_hull_meV_per_atom": 0, "magnetic_order": "none"}, "notes_on_the_results": {"notes": ["Its heat of solution on W is 8.44 eV, counted from fcc Sr (space group Fm-3m, ferromagnetic in r²SCAN, unlike the real metal; the moments lower it by about 8 meV per atom). That is for the growth of the host that favours the solute most, with a chemical potential, counted from the element at 0 K, of −0.35 eV for W, in equilibrium with elemental C. At saturation the heat on W is 8.73 eV, with chemical potentials, counted from the elements at 0 K, of 0.00 eV for Sr and −0.07 eV for W, in equilibrium with elemental Sr and solid Sr₂C₃ from our own calculations. The higher that is, the less dissolves there. The other elements' sites weren't calculated, and may be cheaper.", "Relaxing moves the nearest atoms: 6 C by 0.18 Å outwards on average. By the cell's stress and the host's bulk modulus, each atom of Sr would swell the crystal by 10.4 Å³, or 100% of a mean atom's volume. For the fixed cell's strain, 0.13 eV has been taken off its energy there. For so large a misfit, larger cells changed the heats by up to 0.2 eV in our tests. The Sr has next to no moment."]}, "run_times": {"this_property": ["Choice of a supercell: 3 s on 16 vCPUs (AMD EPYC).", "r²SCAN single point, 3 runs (2 atoms, 6,912 k-points): 9 to 16 s each on 4 vCPUs (Intel Xeon), summing to 40 s.", "r²SCAN single point, 2 runs (64 atoms, spin-polarised): 2.1 min (3×3×3 k-mesh) and 5.2 min (6×6×6 k-mesh) on 16 vCPUs (AMD EPYC).", "r²SCAN relaxation in a fixed cell, 3 runs (64 atoms, 3×3×3 k-mesh): from 40 s (4 steps) to 78 s (spin-polarised, 4 steps) on 16 vCPUs (AMD EPYC), summing to 2.6 min.", "Together these used 2.7 vCPU-hours.", "Its runs, timed or not, include those on the perfect crystal, but not any shared ones behind its elements' energies and its competing phases."]}}